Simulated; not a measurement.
{"material": "amorphous B₅₅Si₂₄N₂₁ at 2.446 g/cm³", "nominal_atomic_percent": {"B": 55.0, "N": 21.0, "Si": 24.0}, "how_its_cells_were_made": "Learned potentials (NEPs) cooled 6 melts of about 100 atoms (starting temperature 3100 to 3600 K) at 6.8 to 29 K/ps, at the stated density. Of several coolings of each, the amorphous one of lowest energy was annealed by the learned potential PET-MAD. The amorphous ones were 6 from NEP89. VASP, in r²SCAN+rVV10 without spin, then relaxed each glass's atoms at 0 K. Springs hindered gas molecules from forming while it was hot. The density is an input. So fast a quench leaves far more dangling bonds than a real film has, and the composition may really crystallise or unmix.", "caution": "Some of these results are doubtful; see the notes after them.", "cell": "Number 4 of 6. One cell's values scatter about the glass's.", "atoms_in_the_cell": {"B": 55, "N": 21, "Si": 24}, "structure": {"method": "A learned potential's quench, last relaxed in r²SCAN+rVV10 by our DFT code.", "cubic_cell_side_angstrom": 10.199, "positions_angstrom": {"B": [[5.74, 9.74, 7.25], [3.49, 9.67, 4.67], [2.25, 6.63, 6.33], [5.79, 0.45, 8.77], [0.91, 2.45, 1.21], [8.02, 6.23, 5.45], [6.1, 3.26, 5.62], [8.3, 10.12, 5.34], [3.73, 6.78, 5.56], [0.25, 1.45, 0.03], [1.56, 0.46, 0.84], [7.27, 9.5, 0.72], [5.65, 9.45, 0.01], [4.91, 8.06, 9.54], [6.79, 9.46, 6.01], [8.51, 9.7, 3.71], [6.96, 7.68, 5.42], [9.68, 9.36, 6.03], [8.58, 1.58, 2.68], [8.6, 4.71, 1.19], [5.55, 4.31, 7.56], [3.95, 9.06, 0.49], [4.84, 6.7, 6.85], [8.0, 7.11, 6.77], [7.67, 7.79, 8.3], [6.34, 8.0, 6.99], [3.63, 3.62, 5.88], [0.64, 2.38, 8.83], [2.69, 10.08, 9.91], [3.32, 7.73, 7.1], [3.94, 7.97, 4.07], [1.9, 1.41, 2.24], [9.61, 7.76, 6.78], [9.61, 1.11, 8.84], [2.29, 4.34, 3.79], [8.08, 8.88, 9.48], [7.19, 4.52, 9.47], [2.25, 5.73, 9.34], [4.82, 4.12, 3.64], [3.25, 1.01, 0.89], [9.57, 0.17, 2.78], [0.98, 10.0, 2.44], [2.83, 8.28, 5.48], [1.99, 6.87, 8.06], [0.07, 1.13, 1.67], [0.63, 6.41, 6.98], [7.77, 3.14, 7.49], [4.79, 8.22, 7.79], [6.14, 4.73, 1.48], [9.23, 7.59, 9.38], [2.28, 2.51, 8.01], [9.39, 2.49, 7.79], [6.21, 8.81, 8.71], [0.39, 7.54, 8.31], [7.06, 9.24, 4.37]], "N": [[9.81, 5.25, 1.92], [6.82, 3.92, 8.22], [7.45, 4.43, 2.0], [6.06, 3.68, 4.24], [5.06, 5.62, 7.83], [2.25, 4.81, 2.4], [0.11, 4.99, 7.17], [3.44, 5.47, 10.13], [1.0, 4.4, 4.48], [7.37, 2.84, 6.15], [1.07, 5.02, 9.84], [2.43, 3.28, 6.69], [8.62, 2.59, 3.73], [8.52, 5.33, 4.46], [0.49, 7.15, 3.76], [4.93, 4.69, 2.29], [10.02, 2.3, 6.29], [6.14, 5.11, 0.09], [3.56, 3.96, 4.42], [8.58, 4.53, 9.94], [4.97, 3.51, 6.48]], "Si": [[0.85, 3.82, 6.12], [0.77, 0.72, 6.1], [3.58, 5.57, 1.65], [2.17, 0.28, 7.99], [10.0, 4.4, 8.81], [4.93, 6.08, 9.49], [7.66, 0.88, 9.43], [7.16, 1.38, 1.35], [1.05, 4.38, 1.25], [5.05, 0.45, 1.6], [3.41, 7.81, 2.07], [10.08, 5.53, 3.71], [3.89, 1.59, 9.13], [0.81, 7.88, 5.28], [3.82, 9.76, 6.65], [9.54, 7.13, 1.1], [2.02, 0.65, 4.06], [9.78, 9.39, 8.19], [6.06, 7.39, 3.68], [7.63, 4.02, 3.65], [8.53, 1.9, 5.31], [7.81, 8.34, 2.25], [5.22, 9.75, 3.76], [1.11, 8.01, 2.29]]}}, "density": {"method": "It's an input.", "g_per_cm3": 2.45}, "pressure": {"method": "The static pressure at that density, in r²SCAN+rVV10 by our DFT code.", "known_error": "It was within 1.5 GPa of VASP's in 19 films. It depends on the quench, and isn't a prediction of a deposited film's stress.", "gpa": -1.2}, "thermal_conductivity": {"method": "Calculated by the harmonic theory of Allen and Feldman, in r²SCAN+rVV10 without spin, by our plane-wave PAW DFT code. That relaxed the cell's atoms again at its volume, to 0.003 eV/Å, and found its force constants by perturbation theory, at 500 eV and the k-point (¼, ¼, ¼). They were interpolated to 4×4×4 wavevectors. The long-ranged forces of the Born charges are left out in this cell, where the filled and empty levels at that k-point, which may be a defect's, lie within 0.5 eV, and the levels there are smeared by 0.05 eV. A mode's diffusivity sums its couplings to the others by the heat flux, and we gave that sum's delta function a Gaussian's standard deviation of 1.8 meV, which is four spacings of the lower half of the modes. The modes have Bose–Einstein statistics, and the structure is frozen at every temperature. Anharmonicity, the long free paths of sound waves, any electrons' heat and a film's interfaces are left out.", "known_error": "It failed its check, and can read far too low. For 17 films of silicon nitride, silicon and carbon at room temperature, it gave a median 0.7 of the measured value, and 0.4 to 1.0 for eight in ten. It told them apart no better than one constant does. Hydrogenated silicon came out at a third of the measured value, and a bulk diamond-like carbon at under a tenth. Three carbon films read 0.8 to 1.5 at room temperature, and 0.4 to 0.9 at 100 K.", "cautions": ["Some of these results are doubtful; see the notes after them."], "at_300_k_w_per_m_k": 1.13, "along_x_y_and_z_at_300_k_w_per_m_k": [1.28, 0.714, 1.4], "by_temperature_w_per_m_k": {"100 K": 0.429, "150 K": 0.682, "200 K": 0.878, "250 K": 1.02, "300 K": 1.13, "400 K": 1.28, "500 K": 1.36, "600 K": 1.41}, "notes_on_the_results": {"cautions": ["In this cell, halving or doubling the Gaussian changes the value at 100 K by 19%."]}}, "notes_on_the_results": {"caution": ["Some or all of this glass's cells have partly unmixed, into domains about as wide as a cell. So the values can depend on the cell's size, and needn't be a uniform glass's."]}, "run_times": ["r²SCAN+rVV10 relaxation, perturbation theory and Allen–Feldman sums in our DFT code (100 atoms): 410 s on 16 vCPUs (AMD EPYC)."]}